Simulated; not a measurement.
{"formula": "TiGa3", "space_group": "I4/mmm", "property": "electron–phonon coupling and superconductivity", "method": {"name": "Harmonic phonons and their coupling to the electrons by linear response in r²SCAN, without spin–orbit coupling, and then the isotropic Eliashberg equations, with an assumed μ* of 0.13, the conventional value (arXiv:cond-mat/9604124), which we take at the phonons' root mean square energy", "program": "dft", "known_error": "In our tests on 39 superconductors it gave 0.3 to 5.5 times the measured transition temperature, and typically 1.3 times, on 20 its λ was typically 1.5 times the value inferred from experiment, and a few metals that hardly superconduct, or don't, got transitions of up to 12 K."}, "notes": ["The mesh of phonons stands for a supercell 11 Å wide. The electrons' smearing of 0.4 eV, with which the phonons were calculated, can hide a weak charge-density wave. For the sums over the Fermi surface, the phonons and their coupling were interpolated onto a much denser mesh.", "A transition temperature of zero means that none was found down to 0.1 K."], "caution": "Some of these results are doubtful; see the notes after them.", "structure": {"cell": {"a": 3.761, "c": 8.733}, "sites": [["Ti", "2a", 0, 0, 0], ["Ga", "2b", 0, 0, 0.5], ["Ga", "4d", 0, 0.5, 0.25]], "relaxed_in": "r²SCAN", "starting_structure": "a measured one from the Crystallography Open Database"}, "values": {"electron_phonon_coupling_lambda": 0.23, "lambda_by_the_element_that_moves": {"Ti": 0.06, "Ga": 0.17}, "three_lowest_branches_share_of_lambda_percent": 30, "most_strongly_coupled_share_of_the_zone_that_gives_half_of_lambda_percent": 42, "superconducting_temperature_K": 0.0, "superconducting_temperature_at_other_mu_star_K": {"0.10": 0, "0.16": 0}, "superconducting_temperature_anisotropic_K": 0.0, "sommerfeld_coefficient_with_phonon_enhancement_mJ_per_K2_per_mol_of_formula_units": 3.7, "states_of_both_spins_at_fermi_level_per_eV_per_atom": 0.32, "plasma_energy_eV": 4.8, "root_mean_square_fermi_speed_1e6_m_per_s": 0.65, "coupling_weighted_logarithmic_mean_phonon_energy_meV": 19, "coupling_weighted_root_mean_square_phonon_energy_meV": 22, "lambda_times_mean_square_phonon_energy_meV2": 110, "phonon_energy_below_which_half_of_lambda_lies_meV": 19, "highest_phonon_energy_meV": 36}, "measured": ["Measured: Sommerfeld coefficient 0.9 mJ/(K²·mol of atoms) (tetragonal)."], "ground_state": {"method": "r²SCAN", "program": "dft", "energy_above_hull_meV_per_atom": 0, "magnetic_order": "none"}, "notes_on_the_results": {"notes": ["With an eighth of the points on the mesh for the Fermi surface, λ comes out within 1%. The full mesh's density of states is within 3% of the converged one. The phonons' own mesh wasn't refined. The phonons were calculated directly at none of the wavevectors that would double the primitive cell, so an instability there could be missed."]}, "run_times": {"this_property": ["r²SCAN single point (4 atoms, 147 k-points): 5 s on 4 vCPUs (Intel Xeon Platinum 8488C).", "r²SCAN relaxation, 2 runs (4 atoms, 4 steps): 10 s (600 k-points) and 20 s (3,888 k-points) on 4 vCPUs.", "r²SCAN DFPT electron–phonon coupling with its ground state, Boltzmann resistivity and Eliashberg equations (4 atoms, 9×9×9 k-mesh, 3×3×3 q-mesh, 22×22×22 fine k- and q-mesh): 23 min on 16 vCPUs (AMD EPYC).", "Together these used 6.1 vCPU-hours."]}}